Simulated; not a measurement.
{"formula": "In2Ga3As3S3", "space_group": "Pmm2", "property": "spin–orbit splittings at the band edges", "method": {"name": "r²SCAN with spin–orbit coupling", "program": "dft", "known_error": "In our tests on 11 semiconductors with no atom heavier than tellurium, r²SCAN's split-off energies were typically 5% under the measured ones (in Carrier and Wei, arXiv:cond-mat/0403409), while its gaps are usually too narrow, and its spin splittings have had only one test against measurement (Sakano et al., arXiv:1205.3005)."}, "notes": ["The bands, and so the gap, were made self-consistent with spin–orbit coupling, with no atom moved.", "The remaining notes are on the crystal's structure and ground state.", "The gap in r²SCAN+rVV10 is typically 20 to 30% too narrow, by our tests."], "values": {"r²SCAN_gap_without_the_coupling_eV": 1.29, "r²SCAN_gap_with_the_coupling_eV": 1.28, "valence_top_at": "Γ", "conduction_bottom_at": "Γ", "valence_spin_splitting_meV": 0, "valence_spin_splitting_coefficient_α_eV_Å": 0.14, "conduction_spin_splitting_meV": 0, "conduction_spin_splitting_coefficient_α_eV_Å": "under 0.05"}, "structure": {"cell": {"a": 3.981, "b": 12.082, "c": 5.595}, "sites": [["In", "2g", 0, 0.3412, 0], ["Ga", "1a", 0, 0, 0.0314], ["Ga", "2h", 0.5, 0.1656, 0.5267], ["As", "1c", 0.5, 0, 0.7796], ["As", "2g", 0, 0.1656, 0.2763], ["S", "1b", 0, 0.5, 0.2558], ["S", "2h", 0.5, 0.3339, 0.7208]], "relaxed_in": "r²SCAN+rVV10", "starting_structure": "a calculated one, made by putting other elements into a structure from the Materials Project or the Crystallography Open Database and relaxing it with the learned potential PET-OMat"}, "ground_state": {"method": "r²SCAN+rVV10", "program": "dft", "energy_above_hull_meV_per_atom": 35, "magnetic_order": "none"}, "notes_on_the_results": {"notes": ["Without the coupling, neither edge is a threefold level that lies clear of the other bands, so no split-off energy is given.", "Spins at the valence edge: the band's two branches lie within 1 meV of each other. Near Γ they part by 2αk, with a linear coefficient α of 0.14 eV Å along [1 0 0] and next to nothing across it. The spins keep mostly to one axis, along [0 1 0]. Their component along it makes up 97% of their squared length, with each direction of k weighted by its splitting squared. Rashba's pattern makes up 32% of the spins' squared length, with the same weights.", "Spins at the conduction edge: the band's two branches lie within 1 meV of each other. Near Γ they have no splitting that is linear in k, or one with a coefficient under 0.05 eV Å. The fit gives about 0.021, which is too small to be resolved here."]}, "run_times": {"this_property": ["r²SCAN single point, 2 runs (11 atoms): 9 s (32 k-points) and 29 s (140 k-points) on 4 vCPUs (AMD EPYC).", "r²SCAN single point with band energies (11 atoms, 32 k-points, bands at 80 k-points): 11 s on 16 vCPUs (AMD EPYC).", "r²SCAN single point with band energies (11 atoms, 32 k-points, bands at 11 k-points): 15 s on 4 vCPUs (AMD EPYC).", "r²SCAN+SOC single point with band energies (11 atoms, 32 k-points, with a search for the band edges over many further k-points): 67 s on 16 vCPUs (AMD EPYC).", "Together these used 24 vCPU-minutes."]}}